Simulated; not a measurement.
{"formula": "Mg7Pt2Au2", "space_group": "Imm2", "property": "plasma frequency and Fermi velocity", "method": {"name": "r²SCAN", "program": "The DFT code and BoltzTraP2 26.3.1", "known_error": "In our tests on 28 metals, its plasma frequencies missed the measured ones by 13% in the median and were mostly too high, most of all in the magnets Fe and FeSn, at 1.7 and 2.6 times the measured."}, "notes": ["BoltzTraP2 interpolated the bands from 1156 irreducible k-points. The sums over the Fermi surface are at 300 K, without spin–orbit coupling. The plasma frequency is Drude's, unscreened. All electrons are taken to have one mean free path λ, which isn't calculated. Correlations that make electrons heavier are left out."], "structure": {"cell": {"a": 4.273, "b": 12.548, "c": 7.457}, "sites": [["Mg", "2a", 0, 0, 0], ["Mg", "4d", 0, 0.1399, 0.3566], ["Mg", "4d", 0, 0.3282, 0.5833], ["Mg", "4d", 0, 0.358, 0.1609], ["Pt", "4d", 0, 0.2082, 0.8835], ["Au", "2a", 0, 0, 0.6379], ["Au", "2b", 0, 0.5, 0.8027]], "relaxed_in": "r²SCAN", "starting_structure": "a calculated one from the Alexandria database"}, "values": {"plasma_frequency_eV": 5.27, "rms_fermi_velocity_1e5_m_per_s": 7.93, "resistivity_times_mean_free_path_1e-16_ohm_m2": 14.8, "lowest_plasma_frequency_eV": 4.77, "highest_plasma_frequency_eV": 5.83, "resistivity_times_mean_free_path_along_best_axis_1e-16_ohm_m2": 12.7, "resistivity_times_mean_free_path_along_worst_axis_1e-16_ohm_m2": 17.5}, "ground_state": {"method": "r²SCAN", "program": "dft", "energy_above_hull_meV_per_atom": 14, "magnetic_order": "none"}, "notes_on_the_results": {"notes": ["The plasma frequency is 5.83 eV along a, 5.14 along c and 4.77 along b, with a root mean square of 5.27. On their own k-mesh, these sums have 0.31 states per eV and atom at the Fermi level.", "The resistivity times λ is 12.7 × 10⁻¹⁶ Ω m² along a, 14.8 along c and 17.5 along b, with a harmonic mean of 14.8."]}, "run_times": {"this_property": ["r²SCAN single point with band energies, 7 runs (11 atoms, 240 k-points): from 14 s (bands at 77 k-points) to 52 s (bands at 1,156 k-points) on 16 vCPUs (AMD EPYC), summing to 3.4 min.", "BoltzTraP2, band interpolation and Boltzmann transport, 4 runs (11 atoms, 6 bands): from 7 s (485 irreducible k-points) to 14 s (1,156 irreducible k-points) on 4 vCPUs (AMD EPYC), summing to 39 s.", "Together these used 57 vCPU-minutes."]}}